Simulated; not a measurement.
{"formula": "LaPt5Sb", "space_group": "R-3", "property": "relaxed structure and formation energy", "method": {"name": "r²SCAN", "program": "our DFT code", "known_error": "On alloys and other crystals with few anions or none in our tests, it missed measured formation enthalpies by 0.05 eV per atom and volumes by 1.5% on average. Its competing phases and elements may have used any of our builds. Put on one zero, their energies agreed within 0.13 meV per atom in nine of ten, but about one magnetic run in fifty ended in another state."}, "notes": ["A learned potential took the relaxation's first steps, and DFT finished it. No distortion of lower symmetry was looked for, except any that an order of spins or orbitals brings, so the crystal may be unstable against one.", "The values with spin–orbit coupling rest on a further run, with no atom moved. All the others leave it out. In our tests on six compounds, our DFT code and VASP differed by 0.01 eV per atom on average in the coupling's effect on the formation energy.", "The hull is built from a list of measured and predicted phases of these elements, in the same method. Most of those were relaxed by a learned potential and then loosely by DFT, which in a few left the potential's cell as it was.", "In our tests the cohesive energies of 22 transition metals missed by 0.4 eV per atom on average, and a compound carries its elements' errors in proportion.", "The states at the Fermi level are averaged over about 0.1 eV.", "A label such as La1 counts that element's sites, in the structure's order.", "The formation energy is relative to double hcp La, fcc Pt and rhombohedral Sb.", "Our list of phases has no other structure of this formula, so none was compared."], "caution": "Some of these results are doubtful; see the notes after them.", "values": {"formation_energy_eV_per_atom": -0.789, "energy_above_hull_meV_per_atom": 8, "cohesive_energy_eV_per_atom": 5.77, "band_gap_eV": 0.0, "states_at_fermi_level_per_eV_per_atom": 0.41, "unenhanced_sommerfeld_coefficient_mJ_per_K2_per_mol_of_atoms": 0.97, "density_g_per_cm3": 15.57, "volume_Å3_per_atom": 18.83, "magnetic_order": "none", "formation_energy_with_spin_orbit_eV_per_atom": -0.749, "band_gap_with_spin_orbit_eV": 0.0, "states_at_fermi_level_with_spin_orbit_per_eV_per_atom": 0.45, "dimensions_of_bonding": 3, "is_polar": false, "nearest_neighbours_Å": {"Pt–Sb": 2.54, "Pt–Pt": 2.73, "La–Pt": 3.12}, "neighbours": {"La1": "12 Pt (6 at 3.19 and 6 at 3.32 Å) and 6 Sb at 3.66 Å", "La2": "12 Pt (6 at 3.12 and 6 at 3.34 Å) and 2 Sb at 3.31 Å", "Pt1": "9 Pt (3 at 2.76, 3 at 2.81 and 3 at 3.12 Å) and 3 La at 3.12 Å", "Pt2": "1 Sb at 2.54 Å, 3 Pt at 2.78 Å and 3 La at 3.19 Å", "Pt3": "2 Sb at 2.63 and 3.15 Å, 7 Pt at 2.73 to 2.81 Å and 2 La at 3.32 and 3.34 Å", "Sb": "10 Pt (4 at 2.54 to 2.63 and 6 at 3.15 to 3.37 Å) and 4 La (1 at 3.31 and 3 at 3.66 Å)"}, "lowest_mixture_of_other_formulas": [{"formula": "LaPt5", "space_group": "P6/mmm", "share_of_atoms": 0.762, "formation_energy_eV_per_atom": -0.83, "structure_is_from": "the Materials Project"}, {"formula": "PtSb2", "space_group": "Pa-3", "share_of_atoms": 0.191, "formation_energy_eV_per_atom": -0.53, "structure_is_from": "the Materials Project"}, {"formula": "LaPtSb", "space_group": "P6_3mc", "share_of_atoms": 0.048, "formation_energy_eV_per_atom": -1.339, "structure_is_by_analogy": true}], "energy_above_that_mixture_meV_per_atom": 8}, "structure": {"cell": {"a": 5.406, "c": 31.257}, "sites": [["La", "3a", 0, 0, 0], ["La", "3b", 0, 0, 0.5], ["Pt", "6c", 0, 0, 0.1659], ["Pt", "6c", 0, 0, 0.3129], ["Pt", "18f", 0.0015, 0.4489, 0.5734], ["Sb", "6c", 0, 0, 0.3943]], "relaxed_in": "r²SCAN", "before_relaxation": {"source": "a calculated one, made by putting other elements into a structure from the Materials Project or the Crystallography Open Database and relaxing it with the learned potential PET-OMat", "space_group": "R-3", "cell": {"a": 5.426, "c": 31.607}, "sites": [["La", "3a", 0, 0, 0], ["La", "3b", 0, 0, 0.5], ["Pt", "6c", 0, 0, 0.166], ["Pt", "6c", 0, 0, 0.3119], ["Pt", "18f", 0.0015, 0.445, 0.5726], ["Sb", "6c", 0, 0, 0.3929]]}}, "notes_on_the_results": {"notes": ["In a separate calculation of its elastic constants at 0 K, a strain lowered the structure's energy, so it came out mechanically unstable. These values are for it undistorted.", "No lower state came from starting with parallel spins."]}, "run_times": {"relaxation_and_ground_state": ["The learned potential PET-MAD, first guess at the structure, which DFT may not use (14 atoms): 14 s on 4 vCPUs (AMD EPYC).", "Our DFT code, r²SCAN single point, 2 runs (14 atoms): 17 s (49 k-points, spin-polarised) and 44 s (196 k-points, light settings) on 4 vCPUs.", "Our DFT code, r²SCAN single point, 3 runs (14 atoms): from 12 s (196 k-points, spin-polarised, light settings) to 14 s (392 k-points) on 16 vCPUs (AMD EPYC), summing to 40 s.", "Our DFT code, r²SCAN relaxation (14 atoms, 196 k-points, 6 steps): 17 s on 16 vCPUs (AMD EPYC).", "Our DFT code, r²SCAN single point with band energies (14 atoms, 242 k-points, bands at 148 k-points): 16 s on 16 vCPUs (AMD EPYC).", "Our DFT code, r²SCAN single point with density of states (14 atoms, 81 k-points, 648-point k-mesh for the density of states): 12 s on 16 vCPUs (AMD EPYC).", "Our DFT code, r²SCAN+SOC single point with density of states (14 atoms, 81 k-points, 648-point k-mesh for the density of states): 39 s on 16 vCPUs (AMD EPYC).", "Together these used 38 vCPU-minutes."]}}